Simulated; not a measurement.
{"film": "amorphous In–Ga oxide (In:Ga = 1:2)", "defect": "one added H", "method": "Plane-wave PAW DFT in VASP 6.6.1, with the potentials In_d, Ga_d_GW, Zn, O and H, at 450 eV, in a periodic amorphous cell of about 72 metal atoms, made self-consistent at the one k-point (¼, ¼, ¼). Each run begins with a rough one in PBEsol, which in a charged cell gives a BRMIX warning, as it starts from neutral atoms. Every run is a single point at a structure that r²SCAN relaxed in our DFT code, in a cell that a learned potential had quenched. A defect's structure is a minimum from a search about one site. It needn't be the lowest there, nor its charge the stable one. The cell has one defect for about 100 O, and a uniform background cancels any charge. Its O are matched to the perfect film's by the least movement, which also names any vacant site, and a distance from the defect is from the nearest of that site and its H. r²SCAN and LAK are meta-GGAs, and HSE06 is a screened hybrid. A quadrupole coupling, as NMR sees it, is C_Q = eQV_zz/h, where V_zz is the largest principal value in size of the electric field gradient at the nucleus, with the atoms at rest and no spin. η is that tensor's asymmetry, from 0 to 1, and near 1 the sign of C_Q means little. Q is 2.85783 for ²H, −25.58 for ¹⁷O, 772 for ¹¹⁵In, 107 for ⁷¹Ga and 122 for ⁶⁷Zn, in mb (Pyykkö, Mol. Phys. 116, 1328, 2018), the last good to 8%. The cores are frozen, so their polarisation is left out. The atoms described are any H, any hydroxyl's O, the nearest metal to any H on metal and, where electrons are trapped, the nearby metal or pair of metals whose spheres gain most s electrons in r²SCAN. Beside an H, those must also match the metals that hold the electrons in our DFT code. If that leaves no O or no metal, the most changed one is added, which is that within 4 Å whose 1s level the defect moves most, up or down. In, Ga and Zn count as bonded to O within 2.65, 2.35 and 2.5 Å, and to H within 2.45, 2.2 and 2.25, and H to O within 1.3.", "film's_making": "The film is modelled by 8 cubic, periodic and stoichiometric cells of 180 atoms, with no surface and no hydrogen of their own. A learned potential cooled each from a melt, at 10 K/ps from 1,900 to 700 K, at no pressure. r²SCAN relaxed the cells to zero pressure, though a cube keeps a shear stress of about 1 GPa, and aged them: it put a vacancy (neutral, and +2) or a proton at each O, or a hydride beside each metal atom, relaxed, undid that and relaxed again, and kept any form that was over 0.04 eV lower with no O–O or metal–metal bond. A wider search can still find lower ones. A sputtered or ALD film isn't made so, and its structure may differ.", "known_errors": "Against PySCF's r²SCAN with all electrons in 11 small molecules, the gradients at In, Ga and Zn were on average 10 to 12% too small with the usual potentials, and 2 to 4% with semicore ones, which free the next s and p shells. With either they were about 4% too small at O, and 3% too large at H. In four cells of amorphous InGaZnO₄, semicore potentials raised In's by 10%, Ga's by 9% and Zn's by 4%. No value here is corrected for that. In five defects' cells with the usual potentials, a cutoff of 600 eV or four k-points moved an element's in r²SCAN by under 1% on average. No larger cell was tried, and no second code has repeated a film.", "lab_check": "Against seven measured couplings of Zn, Ga and O in crystalline oxides and hydroxides, r²SCAN's median miss was 20%, which misses our bar of 15%, LAK's 20% and HSE06's 18%. r²SCAN's were 20 to 26% too small at three Ga, 43% at the one Zn, and up to 17% too large at three O. With semicore potentials, which we tried afterwards, its median miss was 18%. We found none at In or H, or in a film.", "series": "Quadrupole couplings: added H atoms in amorphous In–Ga oxide (In:Ga = 1:2)", "cell": {"name": "cell 7, site 89", "atoms_with_no_defect": "In24 Ga48 O108", "side_Å": 13.11, "film's_density_g/cm³": 5.82}, "charge": "−1", "hydrogen_is": "H on metal", "atoms_within_4_Å_of_the_defect_or_described_below,_by_their_numbers_in_this_cell,_xyz_in_Å": "H 180: 0.00 0.00 0.00; Ga 69: -0.22 -1.07 -1.05; O 101: -0.13 0.26 2.36; O 73: -2.09 1.14 -0.96; Ga 70: -0.62 1.97 1.85; O 112: 0.21 -2.75 -0.49; O 158: 0.91 -0.82 -2.57; O 120: -0.16 2.87 0.34; O 167: 2.89 0.43 -0.63; Ga 34: 1.16 -1.12 2.58; O 96: -1.74 -1.48 -2.09; Ga 44: -3.15 0.73 0.50; O 129: 2.52 -1.61 1.40; In 6: -0.84 2.80 -1.66; Ga 63: 2.41 2.18 -0.90; O 147: 1.18 2.32 -2.26; O 76: -3.09 -1.00 1.19; O 121: -0.18 -2.40 2.51; In 9: -1.77 -1.11 2.84; O 89: -2.46 1.75 1.88; Ga 60: 3.54 -0.14 0.95; In 21: 2.96 -0.93 -2.21; In 13: -2.83 0.24 -2.68; O 171: 2.38 3.10 0.77", "about_this_form": ["This form came from a search for H on metal, which usually isn't the lowest at this charge: in r²SCAN a hydroxyl beside a metal–metal bond is often lower."], "nuclei": [{"nucleus": "²H of atom 180", "is": "an H on metal", "neighbours_(and_how_many_O_each_metal_has)": "Ga at 1.52 Å (3 O); nearest O at 2.38 and 2.56 Å", "C_Q_MHz": {"r²SCAN": 0.088, "LAK": 0.092, "HSE06": 0.088}, "η": {"r²SCAN": 0.02, "LAK": 0.01, "HSE06": 0.02}}, {"nucleus": "¹⁷O of atom 73", "is": "the most changed O within 4 Å", "neighbours_(and_how_many_O_each_metal_has)": "Ga at 1.85 Å (4 O), In at 2.08 Å (5 O), In at 2.19 Å (6 O)", "from_the_defect_Å": 2.56, "in_the_perfect_film": "Ga at 1.90 Å (4 O), Ga at 2.03 Å (5 O), In at 2.18 Å (6 O)", "moved_from_there_Å": 0.74, "in_the_perfect_film_in_r²SCAN": {"C_Q_MHz": -3.65, "η": 0.57}, "C_Q_MHz": {"r²SCAN": 5.41, "LAK": 5.08, "HSE06": 5.63}, "η": {"r²SCAN": 0.65, "LAK": 0.68, "HSE06": 0.62}}, {"nucleus": "⁷¹Ga of atom 69", "is": "the nearest metal to an H on metal", "neighbours": "O at 1.83, 1.88 and 1.91 Å; H at 1.52 Å; nearest metal Ga at 3.09 Å", "from_the_defect_Å": 1.52, "in_the_perfect_film": "O at 1.82, 1.87, 1.90 and 1.91 Å; nearest metal In at 3.03 Å", "moved_from_there_Å": 0.5, "in_the_perfect_film_in_r²SCAN": {"C_Q_MHz": -23.0, "η": 0.19}, "C_Q_MHz": {"r²SCAN": -35.4, "LAK": -35.2, "HSE06": -36.3}, "η": {"r²SCAN": 0.55, "LAK": 0.55, "HSE06": 0.54}}], "other_atoms_within_4_Å": {"columns": "the atom (and its neighbours), its distance from the defect in Å, C_Q in MHz in the perfect film in r²SCAN, the same here in r²SCAN, LAK and HSE06, and η here in r²SCAN", "rows": ["O 101 (InGa2) 2.38 -4.12 5.37 5.07 5.56 0.72", "Ga 70 (4 O) 2.77 12.4 20.2 20.1 20.9 0.61", "O 112 (In2Ga) 2.80 5.60 5.47 5.07 5.70 0.29", "O 158 (InGa2) 2.85 5.20 4.94 4.58 5.16 0.35", "O 120 (InGa2) 2.90 4.76 4.95 4.58 5.18 0.54", "O 167 (InGa2) 2.99 5.42 5.68 5.27 5.90 0.28", "Ga 34 (4 O) 3.04 -14.7 20.2 20.1 20.8 0.95", "O 96 (InGa2) 3.09 4.34 4.81 4.49 4.96 0.32", "Ga 44 (4 O, was 5 O) 3.27 14.9 14.0 13.9 14.4 0.54", "O 129 (Ga3) 3.30 6.14 6.12 5.75 6.31 0.36", "In 6 (6 O, was 5 O) 3.36 311 -180 -177 -191 0.35", "Ga 63 (4 O) 3.37 16.6 15.7 15.8 16.0 0.92", "O 147 (In2Ga) 3.45 5.55 6.24 5.89 6.48 0.31", "O 76 (InGa2) 3.46 4.04 4.70 4.31 4.95 0.81", "O 121 (In2Ga) 3.47 4.66 4.99 4.59 5.24 0.30", "In 9 (5 O) 3.53 -258 -220 -218 -232 0.68", "O 89 (Ga3) 3.56 5.43 5.97 5.62 6.14 0.40", "Ga 60 (4 O) 3.67 9.9 7.8 7.9 8.1 0.82", "In 21 (5 O) 3.80 -287 -242 -239 -256 0.44", "In 13 (5 O, was 6 O) 3.90 340 299 296 314 0.24", "O 171 (In2Ga2) 3.98 -3.33 -3.88 -3.75 -3.94 0.91"]}, "run_times": ["r²SCAN ground state, with core levels and field gradients, in VASP, 2 runs (180 to 181 atoms): 566 to 626 s each on 16 vCPUs (Intel Xeon).", "LAK ground state, with core levels and field gradients, in VASP (181 atoms): 1,042 s on 16 vCPUs (AMD EPYC).", "HSE06 ground state, with core levels and field gradients, in VASP (181 atoms): 3,282 s on 16 vCPUs (Intel Xeon)."]}